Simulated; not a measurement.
{"formula": "Pb2MgO5", "space_group": "Cmcm", "property": "orbital make-up of the electronic states", "method": {"name": "r²SCAN, with Löwdin's projections of the states", "program": "our DFT code", "known_error": "In our tests on 61 crystals, our DFT code and VASP agreed within 0.05 eV on a centre and 1 point on a share nine times in ten, but another choice of orbitals often changes a share by 10 to 60% of itself, and typically moves a centre by 0.1 eV, or by 0.3 for an early metal's d and 0.7 for a metal's p."}, "notes": ["Our DFT code projects the states on free atoms' orbitals, made orthogonal by Löwdin's method, and our own script averages over energy, so counts and shares are approximate.", "A shell's centre is the mean energy of the middle 80% of its filled states, over all its element's atoms, and its marks are the means around their 10% and 90% points. Its count includes its share of the bonds, so a formally empty shell has one too.", "What a shell has below the lowest energy that is counted, as in the 2s bands of N, O and F, is left out, so its count can be short.", "Energies are from the valence-band top, and states are counted down to −12 eV, or −17 for Pb 6s. A shell may have gaps between its marks, so its centre is a mean and needn't be a level. Weight in a distant band can pull a mark far out, and the centre too.", "The shares of the highest filled and the lowest empty state are means over any states that are degenerate with them. Those within 0.3 eV can differ, since a flatter band nearby can outweigh that state.", "The rest of the states lies in shells that aren't named, such as most elements' outer s, or in no orbital, as between the atoms. Most metals' empty p shells aren't projected on, so their neighbours' counts and shares take in part of that weight.", "These states are calculated without spin–orbit coupling, which would split Pb 6p."], "values": {"filled_shells": {"Pb 6s": {"electrons_per_atom": 0.9, "centre_eV": -6.65, "lower_mark_eV": -7.9, "upper_mark_eV": -4.9}, "Pb 6p": {"electrons_per_atom": 0.9, "centre_eV": -2.99, "lower_mark_eV": -4.1, "upper_mark_eV": -1.5}, "O 2p": {"electrons_per_atom": 5.0, "centre_eV": -1.75, "lower_mark_eV": -4.6, "upper_mark_eV": -0.4}}, "shares_within_0.3_eV_of_the_valence_band_top_percent": {"O 2p": 96, "Pb 6p": 1, "the rest": 4}, "shares_within_0.3_eV_of_the_conduction_band_bottom_percent": {"O 2p": 40, "Pb 6s": 32, "Pb 6p": 1, "the rest": 26}, "shares_of_the_highest_filled_state_percent": {"O 2p": 96, "the rest": 4}, "shares_of_the_lowest_empty_state_percent": {"O 2p": 36, "Pb 6s": 34, "Pb 6p": 1, "the rest": 30}}, "structure": {"cell": {"a": 4.118, "b": 10.811, "c": 10.458}, "sites": [["Pb", "8f", 0, 0.1353, 0.0693], ["Mg", "4c", 0, 0.8115, 0.25], ["O", "4c", 0, 0.2379, 0.25], ["O", "8f", 0, 0.054, 0.6178], ["O", "8f", 0, 0.3005, 0.575]], "relaxed_in": "r²SCAN", "starting_structure": "a calculated one, made by putting other elements into a structure from the Materials Project or the Crystallography Open Database and relaxing it with the learned potential PET-OMat"}, "ground_state": {"method": "r²SCAN", "program": "our DFT code", "energy_above_hull_meV_per_atom": 48, "magnetic_order": "none"}, "notes_on_the_results": {"notes": ["The remaining notes are on the crystal's structure and ground state.", "At its size, the gap in r²SCAN is typically 20 to 40% too narrow, by our tests, and can be under half the real one."]}, "run_times": {"this_property": ["Our DFT code, r²SCAN single point with density of states (16 atoms, 192 k-points, 1,350-point k-mesh for the density of states): 40 s on 16 vCPUs (Intel Xeon)."]}}